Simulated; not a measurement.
{"formula": "Pd2HfIn", "space_group": "Fm-3m", "property": "relaxed structure and ground state", "method": {"name": "PBEsol", "program": "VASP 6.6.1", "in_general": "The crystal is relaxed with density functional theory in VASP, a plane-wave PAW code, using PBEsol, a GGA functional, with spin. DFT starts from a learned potential's guess (PET-MAD or PET-OMat) where that lies near the starting structure, and from the starting structure too where the guess goes far. A few collinear magnetic orders are tried wherever a moment survives, and the relaxation keeps the starting symmetry unless such an order lowers it. All this is at 0 K, for perfectly ordered crystals, without zero-point energy, spin–orbit coupling, a Hubbard U or long-range dispersion forces. VASP gives the energies, forces and stresses, and our own optimiser moves the atoms and the cell, with the stress corrected for the finite cutoff."}, "structure": {"cell": {"a": 6.501}, "sites": [["Pd", "8c", 0.25, 0.25, 0.25], ["Hf", "4a", 0, 0, 0], ["In", "4b", 0.5, 0.5, 0.5]], "relaxed_in": "PBEsol", "starting_structure": "a calculated one from the Materials Cloud three-dimensional crystals database, as copied in the data set Massive Atomic Diversity", "before_relaxation": {"space_group": "Fm-3m", "cell": {"a": 6.502}, "sites": [["Pd", "8c", 0.25, 0.25, 0.25], ["Hf", "4a", 0, 0, 0], ["In", "4b", 0.5, 0.5, 0.5]]}}, "values": {"volume_Å3_per_atom": 17.17, "density_g_per_cm3": 12.24, "formation_energy_eV_per_atom": -0.723, "band_gap_eV": 0.0, "magnetic_order": "none"}, "notes_on_the_results": {"notes": ["Relaxed Pd₂HfIn: space group Fm-3m, 4 atoms in the primitive cell, 17.17 Å³ per atom, 12.24 g/cm³", "Neighbours: Pd has 4 Hf at 2.81 Å, 4 In at 2.81 Å and 6 Pd at 3.25 Å. Hf has 8 Pd at 2.81 Å and 6 In at 3.25 Å. In has 8 Pd at 2.81 Å and 6 Hf at 3.25 Å.", "Formation energy: −0.723 eV per atom, from fcc Pd (space group Fm-3m, ferromagnetic in PBEsol, unlike the real metal), hcp Hf (space group P6_3/mmc) and tetragonal In (space group I4/mmm).", "Magnetism: no moments. No lower state came from starting with parallel spins.", "Band gap (PBEsol): none, so it is a metal. The density of states at the Fermi level, averaged over about 0.1 eV, is 0.58 per eV per atom."]}, "run_times": {"this_calculation": ["VASP, PBEsol single point, 3 runs (4 atoms, light settings): from 9 s (7×7×7 k-mesh) to 28 s (7×7×7 k-mesh, spin-polarised) on 16 vCPUs, summing to 49 s.", "The learned potential PET-OMat, finite-difference Hessian to precondition DFT's relaxation, 2 runs (4 atoms): 7 to 9 s each on 4 vCPUs (AMD EPYC).", "VASP, PBEsol relaxation, 2 runs (4 atoms): 24 s (7×7×7 k-mesh, 2 steps) and 58 s (12×12×12 k-mesh, 3 steps) on 16 vCPUs (Intel Xeon).", "VASP, PBEsol single point with band energies (4 atoms, 9×9×9 k-mesh, bands at 72 k-points): 24 s on 16 vCPUs (Intel Xeon).", "Together these used 42 vCPU-minutes."]}}